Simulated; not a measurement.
{"formula": "AuSc6O12", "space_group": "R-3", "property": "orbital make-up of the electronic states", "method": {"name": "r²SCAN, with Löwdin's projections of the states", "program": "our DFT code", "known_error": "In our tests on 61 crystals, our DFT code and VASP agreed within 0.05 eV on a centre and 1 point on a share nine times in ten, but another choice of orbitals often changes a share by 10 to 60% of itself, and typically moves a centre by 0.1 eV, or by 0.3 for an early metal's d and 0.7 for a metal's p."}, "notes": ["Our DFT code projects the states on free atoms' orbitals, made orthogonal by Löwdin's method, and our own script averages over energy, so counts and shares are approximate.", "A shell's centre is the mean energy of the middle 80% of its filled states, over all its element's atoms, and its marks are the means around their 10% and 90% points. Its count includes its share of the bonds, so a formally empty shell has one too.", "What a shell has below the lowest energy that is counted, as in the 2s bands of N, O and F, is left out, so its count can be short.", "Energies are from the Fermi level, and states are counted down to −12 eV. A shell may have gaps between its marks, so its centre is a mean and needn't be a level. Weight in a distant band can pull a mark far out, and the centre too.", "Densities of states are of both spins, and are converged to about 5%, except beside narrow peaks and in dips. Those at the Fermi level are averaged over about 0.1 eV, so beside a steep edge they take in its tail.", "The rest of the states lies in shells that aren't named, such as most elements' outer s, or in no orbital, as between the atoms. Most metals' empty p shells aren't projected on, so their neighbours' counts and shares take in part of that weight.", "The d shell of Sc is wide enough to take in part of the neighbours' states, so its weight in the filled states and at the Fermi level can be too high.", "These states are calculated without spin–orbit coupling, which would split Au 5d.", "The remaining notes are on the crystal's structure and ground state.", "Without a U, r²SCAN can turn an insulating oxide or halide with moments into a metal.", "r²SCAN can give a metal moments that are too large, or that the real one lacks, and can choose the wrong order."], "values": {"filled_shells": {"Au 5d": {"electrons_per_atom": 8.1, "centre_eV": -5.21, "lower_mark_eV": -6.5, "upper_mark_eV": -0.9}, "Sc 3d": {"electrons_per_atom": 1.2, "centre_eV": -2.41, "lower_mark_eV": -4.1, "upper_mark_eV": -0.8}, "O 2p": {"electrons_per_atom": 4.9, "centre_eV": -2.0, "lower_mark_eV": -4.4, "upper_mark_eV": -0.4}}, "states_at_the_fermi_level_per_eV_per_atom": 0.38, "mean_states_per_eV_per_atom_in_ranges_from_the_fermi_level": {"−1.5 to 0 eV": 0.95, "−0.3 to 0 eV": 0.66, "0 to 0.3 eV": 0.19, "0 to 1.5 eV": 0.037}, "shares_at_the_fermi_level_percent": {"O 2p": 92, "Sc 3d": 4, "Au 5d": 2, "the rest": 2}, "states_at_the_fermi_level_per_eV_per_atom_of_its_element": {"Au 5d": 0.16, "Sc 3d": 0.047, "O 2p": 0.56}}, "structure": {"cell": {"a": 9.257, "c": 8.688}, "sites": [["Au", "3a", 0, 0, 0], ["Sc", "18f", 0.0434, 0.2557, 0.6466], ["O", "18f", 0.0317, 0.2176, 0.3966], ["O", "18f", 0.0406, 0.2046, 0.8884]], "relaxed_in": "r²SCAN", "starting_structure": "a calculated one from the Alexandria database"}, "ground_state": {"method": "r²SCAN", "program": "our DFT code", "energy_above_hull_meV_per_atom": 91, "magnetic_order": "ferromagnetic"}, "notes_on_the_results": {"notes": ["Within 1.5 eV of the Fermi level the density of states, per eV and atom and averaged over about 0.1 eV, is highest (1.17) at −0.95 eV. Within 1.5 eV of the Fermi level it is lowest (0.000) at +1.30 eV.", "The remaining notes are on the crystal's structure and ground state.", "The ground state's Fermi level lies about 0.2 eV below a gap of about 2.2 eV, with 1 hole between them for every 19 atoms."]}, "run_times": {"this_property": ["Our DFT code, r²SCAN single point with density of states (19 atoms, 6×6×6 k-mesh, 11×11×11 k-mesh for the density of states, spin-polarised): 73 s on 16 vCPUs (AMD EPYC)."]}}